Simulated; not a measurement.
{"formula": "BaTeSe3", "space_group": "Pnma", "property": "effective masses", "method": {"name": "r²SCAN+rVV10 without spin–orbit coupling or phonons, as the bare bands' conductivity masses, averaged over each edge's carriers at 300 K", "program": "The DFT code and BoltzTraP2 26.3.1", "known_error": "In our tests against HSE06 with spin–orbit coupling, r²SCAN's mean masses were 8% off for the electrons of 12 semiconductors and 13% off for the holes of nine, which were mostly too light."}, "notes": ["A carrier's mass is the harmonic mean over directions.", "The distance to the next band is the least at one k-point, among the states within 0.1 eV of the edge.", "Spin–orbit coupling on its heavy atoms can change the masses markedly.", "Coordinates of k are in the reciprocal axes of the conventional cell.", "The remaining notes are on the crystal's structure and ground state.", "The gap in r²SCAN+rVV10 is typically 20 to 30% too narrow, by our tests."], "structure": {"cell": {"a": 7.561, "b": 7.218, "c": 11.449}, "sites": [["Ba", "4c", 0.2459, 0.25, 0.0868], ["Te", "4c", 0.4714, 0.25, 0.7547], ["Se", "4c", 0.1372, 0.25, 0.5533], ["Se", "8d", 0.1304, 0.5168, 0.8441]], "relaxed_in": "r²SCAN+rVV10", "starting_structure": "a calculated one from the Alexandria database"}, "values": {"electron_mass_mₑ": 0.84, "electron_masses_by_direction_mₑ": {"along b": 0.56, "along a": 0.76, "along c": 2.1}, "electron_density_of_states_mass_mₑ": 0.84, "effective_density_of_conduction_states_at_300_K_per_cm3": 1.9e+19, "conduction_bottom_at": "Γ", "distance_to_the_next_conduction_band_eV": 0.11, "hole_mass_mₑ": 0.95, "hole_masses_by_direction_mₑ": {"along c": 0.58, "along b": 0.98, "along a": 2.4}, "hole_density_of_states_mass_mₑ": 4.1, "effective_density_of_valence_states_at_300_K_per_cm3": 2.1e+20, "valence_top_at": "near k = (0.41, 0.33, 0)", "distance_to_the_next_valence_band_eV": 0.0}, "ground_state": {"method": "r²SCAN+rVV10", "program": "dft", "energy_above_hull_meV_per_atom": 0, "magnetic_order": "none"}, "run_times": {"this_property": ["r²SCAN+rVV10 single point with band energies, 6 runs (20 atoms, 18 k-points): from 13 s (bands at 24 k-points) to 73 s (bands at 320 k-points) on 16 vCPUs (AMD EPYC), summing to 4.9 min.", "r²SCAN+rVV10 single point with band energies (20 atoms, 18 k-points, bands at 1 k-point): 21 s on 4 vCPUs (AMD EPYC).", "BoltzTraP2, band interpolation and Boltzmann transport (20 atoms, 12 bands, 636 irreducible k-points): 14 s on 4 vCPUs (AMD EPYC).", "Together these used 80 vCPU-minutes."]}}